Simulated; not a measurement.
{"step": "CH3CH2CH2* → CH3CH2CH* + H*", "face": "Ru(10-11)", "about": "Part of a network of reactions for the thermal atomic layer deposition of Ru on itself. The slab was cut from the crystal at rev-vdW-DF2's lattice (a = 2.711, c = 4.276 Å), and is 6.5 Å thick, with its lowest 50% of atoms held. In rev-vdW-DF2 its surface energy is 10% above that of the lowest face that was tried, (0001). In rev-vdW-DF2's tests of this slab with Cl, CO and an adatom, a finer k-mesh than the energies' moved an energy of adsorption by up to 0.02 eV (1.0%), a wider cell (where the site was the same) by 0.008 eV (0.4%), and more held layers by 0.09 eV (4.8%), where the percentages are of those energies' mean size.", "method": "Plane-wave PAW DFT in our DFT code. rev-vdW-DF2 made the structures and vibrations, from starts that learned potentials proposed, and r²SCAN+rVV10, optB88-vdW and RPBE are single points on those structures. optB88-vdW is close kin to rev-vdW-DF2, so their agreement shows little, and RPBE has no dispersion, so it binds large fragments too weakly. A star marks what is adsorbed. Each fragment is alone in its cell on a clean face, where a film that grows is crowded and rough. Energies are electronic, with no zero-point energy unless they say so. The slab is Ru56, with its lowest 28 atoms held, in a cell of 0.93 nm² by 25 Å, with a dipole correction. Its k-mesh is 2×2 shifted for structures and 3×3 for energies, which are extrapolated from a Gaussian smearing of 0.2 eV. Each energy had a search for lower electronic states. rev-vdW-DF2's also tested for a magnet, and the other methods have spin only where it found one. Wavenumbers are with the slab held still, so by the reduced mass the stretch of a bond to one of its atoms is too low, by up to about half where that atom is much the lighter. Reactants and products are each at their lowest found, and apart, from runs that aren't among those timed here. Atoms count as bonded within 1.22 times the sum of their covalent radii plus 0.1 Å, and hollows of different stacking aren't told apart.", "search": "The learned potential PET-MAD began 18 scans and 40 guesses with the bonds half made, and refined the lowest, which it also tried at 24 other places. Another learned potential climbed from 32 copies of the lowest tops. DFT tried 4 of the lowest paths, and a lower one may exist. Moves between sites and conformers are taken to be faster than the step. One calculator jumped between all these structures, which is the likely cause of any warning on its trajectory's energy.", "known_errors": ["Against 15 barriers of small molecules on Ru, Rh, Ir and NiAl, derived from measurements (three are those of functionals that match molecular beams, one of them RPBE), the mean absolute error was 0.41 eV (46% of the mean size) in rev-vdW-DF2, 0.50 (55%) in r²SCAN+rVV10, 0.35 (39%) in optB88-vdW and 0.16 (18%) in RPBE. On average rev-vdW-DF2 put the 7 from the gas 0.56 eV (77%) too low, the 5 splittings on the surface 0.29 eV (31%) too low and the 3 recombinations 0.28 eV (22%) too high. In rev-vdW-DF2, 29 differences between them of over 0.2 eV (0.87 on average) were 58% off, and 86% had the right sign. So rev-vdW-DF2 missed our pass mark (0.2 eV and 25%, with differences under 50% off and 85% right in sign). RPBE met it. Trends between faces are barely tested. No measured case had a halogen, a precursor or a large ligand, or was on Mo or a silicide.", "A random 162 steps were searched again on PET-MAD alone, about three times as hard and from another seed. In rev-vdW-DF2 its top was over 0.1 eV lower (about 14% of a typical barrier) in 24, and that much higher in 11. Only 10 of the lower ones were converged saddles that lead to the products, and those were at most 0.5 eV lower.", "As a test of the program alone, VASP made r²SCAN+rVV10 single points on the same structures for 1099 steps of smaller fragments without spin. Its barriers differed from our DFT code's by a mean 0.004 eV (0.6% of their mean size), and by at most 0.03."], "outcome": "The top is a saddle that was converged on DFT's forces, with a negative curvature along its mode. DFT relaxations from its two sides gave the structures before and after it. Those could stop at 0.05 eV/Å, so either may be a shelf and no true minimum.", "top_above_the_reactants_eV": {"rev-vdW-DF2": 0.42, "r²SCAN+rVV10": 0.45, "optB88-vdW": 0.44, "RPBE": 0.38, "range": "0.07 eV, 17% of their mean size (0.03 eV without RPBE)"}, "reaction_energy_eV": {"rev-vdW-DF2": -0.48, "r²SCAN+rVV10": -0.51, "optB88-vdW": -0.44, "RPBE": -0.58, "range": "0.14 eV, 28% of their mean size (0.07 eV without RPBE)", "signs": "agree"}, "rates": {"about": "By transition-state theory, at kT/h over the highest in free energy of the top and the two sides, with no tunnelling, diffusion or count of equivalent paths. Where two fragments meet, a constant is per site, and is to be multiplied by both coverages. The adsorbate's atoms vibrate harmonically on a rigid slab, with imaginary modes and those under 50 cm⁻¹ raised to that, which understates the entropy of what is loosely bound.", "°C": [200, 300, 400], "forward": {"rev-vdW-DF2_zero_point_change_to_the_top_eV": -0.11, "rev-vdW-DF2_prefactor_over_the_top_at_300_°C_per_s": "1.2e+13", "log10_rate_constant_per_s": {"rev-vdW-DF2": [9.7, 10.3, 10.8], "r²SCAN+rVV10": [9.4, 10.1, 10.6], "optB88-vdW": [9.5, 10.2, 10.7], "RPBE": [10.2, 10.7, 11.2], "range": [0.8, 0.6, 0.6], "range_without_RPBE": [0.3, 0.2, 0.2]}}, "backward": {"rev-vdW-DF2_zero_point_change_to_the_top_eV": 0.0, "rev-vdW-DF2_prefactor_over_the_top_at_300_°C_per_s": "7.5e+12", "log10_rate_constant_per_s": {"rev-vdW-DF2": [3.3, 5.0, 6.2], "r²SCAN+rVV10": [2.7, 4.5, 5.8], "optB88-vdW": [3.4, 5.1, 6.3], "RPBE": [2.7, 4.5, 5.8], "range": [0.7, 0.6, 0.5], "range_without_RPBE": [0.7, 0.6, 0.5]}}}, "in_rev-vdW-DF2": {"apart": {"CH3CH2CH2*": "C to 3 Ru; H to 1 Ru (×2); C to 1 Ru", "CH3CH2CH*": "C to 3 Ru; H to 1 Ru", "H*": "H to 3 Ru"}, "along_the_path": {"before": {"eV_against_the_top_on_the_structures_mesh": -0.15, "parting_C1–H2_Å": 1.18, "bonded": "C to 3 Ru; H to 1 Ru (×2)"}, "top": {"eV_against_the_top_on_the_structures_mesh": 0.0, "parting_C1–H2_Å": 1.5, "bonded": "C to 3 Ru; H to 1 Ru (×2)"}, "after": {"eV_against_the_top_on_the_structures_mesh": -0.61, "parting_C1–H2_Å": 2.53, "bonded": "C to 3 Ru; H to 2 Ru; H to 1 Ru"}}, "at_the_top": {"bonds_to_the_slab_Å": {"C1–Ru(s)": [2.11, 2.14, 2.27], "H2–Ru(s)": [1.69], "H3–Ru(s)": [1.82]}, "own_bonds_Å": {"C1–H3": 1.22, "C1–C4": 1.53, "C4–C7": 1.53}, "bader_charge_e": -0.34, "bader_charges_e": {"C1": -0.38, "C4": 0.07, "C7": 0.02}, "work_function_eV": {"clean": 5.2, "with_it": 4.56}, "d_band_centre_of_the_bonded_atoms_when_clean_eV": -1.38, "largest_move_of_a_slab_atom_Å": 0.06, "wavenumbers_cm-1": "801i 48 88 127 203 232 299 409 427 543 771 831 888 1018 1033 1052 1230 1275 1357 1416 1433 1439 1489 1802 1840 2901 2926 2950 2989 3010", "structure_Å": "C1 0.00 0.00 1.38; H2 -1.11 1.00 1.36; H3 -0.74 -0.96 1.50; C4 0.39 0.21 2.85; H5 0.90 1.19 2.92; H6 -0.52 0.27 3.47; C7 1.30 -0.91 3.37; H8 2.26 -0.92 2.84; H9 1.50 -0.76 4.44; H10 0.82 -1.89 3.25; Ru(s) -0.60 1.28 -0.23; Ru(s) -0.60 -1.46 -0.24; Ru(s) 1.63 -0.09 0.04"}}, "run_times": ["a search for a fragment's poses with the learned potential PET-MAD (66 atoms): 593 s on 16 vCPUs (Intel Xeon).", "a search for a step's saddles with the learned potential PET-MAD (66 atoms): 837 s on 16 vCPUs (Intel Xeon).", "rev-vdW-DF2 search for a saddle and its ends in our DFT code, with the learned potential PET-MAD choosing the steps, 2 runs (66 atoms): 441 to 655 s each on 16 vCPUs (AMD EPYC, Intel Xeon).", "rev-vdW-DF2 relaxation of a slab in our DFT code (56 atoms): 27 s on 16 vCPUs (AMD EPYC).", "rev-vdW-DF2 single point on a slab in our DFT code, with a search for lower electronic states, 3 runs (56 to 66 atoms): 19 to 1,277 s each on 16 vCPUs (AMD EPYC, Intel Xeon).", "r²SCAN+rVV10 single point on a slab in our DFT code, with a search for lower electronic states, 2 runs (56 to 66 atoms): 107 to 487 s each on 16 vCPUs (AMD EPYC, Intel Xeon).", "optB88-vdW single point on a slab in our DFT code, with a search for lower electronic states, 2 runs (56 to 66 atoms): 57 to 68 s each on 16 vCPUs (AMD EPYC, Intel Xeon).", "RPBE single point on a slab in our DFT code, with a search for lower electronic states, 2 runs (56 to 66 atoms): 29 to 35 s each on 16 vCPUs (AMD EPYC).", "searches for saddles and their ends with a learned potential, and not DFT (66 atoms): 16 s on one shared H100.", "rev-vdW-DF2 force constants of an adsorbate by finite differences in our DFT code, 2 runs (66 atoms): 351 to 528 s each on 16 vCPUs (AMD EPYC, Intel Xeon)."]}